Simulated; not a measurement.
{"formula": "TcCl3", "space_group": "C2/m", "property": "magnetocrystalline anisotropy and orbital moments", "method": {"name": "r²SCAN with spin–orbit coupling, in the projected form, by second variation, and then self-consistently", "program": "dft", "known_error": "Our tests hardly cover such a crystal, and so don't give its error. r²SCAN has no unique form for spins that can tilt. On 60 random magnets with small cells, in the DFT code but with older PAW data and coarser k-meshes, the spin–orbit part in its multicollinear form, which we trust less, differed from the projected form's by a median of 21%, and had the other sign for 6."}, "notes": ["These values belong to the calculated collinear order, which may well not be the real one, and another order would have others.", "With 4d and 5d ions we have set three insulators against measurements, whose sizes are uncertain by a factor of two or three. For SrRu₂O₆ and NaOsO₃ r²SCAN gave the measured easy axis, but a smaller size, by up to about five times, or fifteen with canting left out. For (NH₄)₂ReF₆, with rubidium standing in for its ammonium, it gave about twice the size that a powder's susceptibility suggests, and the other sign.", "The anisotropy is for 0 K, and includes the dipolar energy. We haven't tested the orbital moments against measurements.", "An element's sites are numbered as they come in the structure.", "The remaining notes are on the crystal's structure and ground state.", "A real form can lie above another if it is made at high pressure or temperature. DFT can also misrank two forms, as r²SCAN puts rutile above anatase, and hcp Co above bcc.", "Without a U, the gap in r²SCAN+rVV10 of a compound with moments on an open d shell can be several times too narrow.", "r²SCAN+rVV10 can choose the wrong magnetic order, or give one to a crystal that really has none."], "caution": "Some of these results are doubtful; see the notes after them.", "values": {"anisotropy_constant_MJ_per_m3": 0.21, "anisotropy_energy_meV_per_magnetic_atom": 0.11, "easy_axis": "[0.95 0 1]", "hard_axis": "[1 0 −0.83]", "direction_is_clear_of_the_known_error": null, "orbital_moments_μB": {"spins along [0.95 0 1]": {"Tc": 0.014, "Cl1": 0.004, "Cl2": 0.003}, "spins along b": {"Tc": 0.002, "Cl1": 0.006, "Cl2": 0.003}}}, "structure": {"cell": {"a": 6.027, "b": 9.573, "c": 6.208, "beta": 107.9}, "sites": [["Tc", "4g", 0, 0.1408, 0], ["Cl", "4i", 0.249, 0, 0.2695], ["Cl", "8j", 0.2349, 0.3306, 0.2201]], "relaxed_in": "r²SCAN+rVV10", "starting_structure": "a measured one from the Crystallography Open Database"}, "ground_state": {"method": "r²SCAN+rVV10", "program": "dft", "energy_above_hull_meV_per_atom": 18, "magnetic_order": "antiferromagnetic", "kind_of_order_is_decided_in_this_method": false}, "notes_on_the_results": {"notes": ["In the calculated order, spins are parallel out to 6.03 Å, and opposed in all of the Tc–Tc pairs at 6.21 Å and in all at 6.36 Å. The real crystal's pattern can be another.", "These values may be far off, even in sign, since it is an insulator whose Tc has 2 of one spin's d orbitals, and none of the other's, over 80% full.", "Spin–orbit coupling is added to the collinear state by second variation, and then self-consistently. In r²SCAN the spin moments within atomic spheres are Tc ±0.71, Cl1 ±0.04 μB. Without spin–orbit coupling, and on a rough k-mesh, the gap is about 0.3 eV. With the coupling, the narrowest in the self-consistent runs is 0.27 eV.", "The easiest direction comes out as [0.95 0 1]. Spins along b cost 0.113 meV per magnetic atom more, and along [1 0 −0.83], the hardest, 2.102. The barrier between the first two is K = 0.212 MJ/m³. In our tests on insulators semilocal functionals have missed by as much as this K, so which direction is easiest is in some doubt.", "In meV per magnetic atom, the energy along b less that along [0.95 0 1] is made of +0.118 from spin–orbit coupling in second variation, +0.000 from making it self-consistent and −0.005 from the dipolar fields between the atoms (without a sample's shape). Half the change in each element's spin–orbit energy is Tc +0.163, Cl −0.033. That splits what two elements cause together equally between them, and would add up to the first part if second order were exact.", "Orbital moments are means over a site's atoms, projected on orthogonalised (Löwdin) atomic orbitals, in second variation, and positive where parallel to the atom's spin.", "The dipolar part is summed over the spin density of the run without spin–orbit coupling. It leaves out each atom's field on itself, taking an atom to be all the points that lie nearest to it.", "In its projected form, r²SCAN sees the spin density only along the direction that is being tested, so a tilt of the spins away from that direction has no exchange field.", "The finest k-mesh has 400 points, with a smearing of 0.05 eV. The directions are compared by their free energies at that smearing. The PAW data and the cutoff, of 528 eV, are the defaults of the DFT code.", "The remaining notes are on the crystal's structure and ground state.", "The crystal lies 18 meV per atom above another structure of this formula, a measured one (COD 4103494) in space group R-3m.", "The magnetic order is undecided, since the lowest states are too close to rank with confidence."]}, "run_times": {"this_property": ["r²SCAN single point (16 atoms, 50 k-points, spin-polarised): 6 s on 16 vCPUs (Intel Xeon).", "NumPy and SciPy, dipolar sum over the spin density: 4 s on 16 vCPUs (Intel Xeon).", "r²SCAN single point with force-theorem magnetic anisotropy, continued from the converged state, 2 runs (16 atoms, 50 k-points, spin-polarised): 17 s and 61 s (400-point k-mesh for the non-self-consistent bands) on 16 vCPUs (Intel Xeon).", "r²SCAN+SOC single point, 4 runs (16 atoms, 400 k-points, non-collinear): 89 s to 2.4 min each on 16 vCPUs (Intel Xeon), summing to 7.3 min.", "Together these used 2.3 vCPU-hours."]}}